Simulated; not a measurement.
{"formula": "Na3Tc2O6", "space_group": "C2/m", "property": "altermagnetism and spin splitting", "method": {"name": "r²SCAN", "program": "dft", "known_error": "Its classing of a given order agreed with a second analysis for all 137 antiferromagnets in our tests, so it is as sure as the calculated order and structure."}, "notes": ["These values belong to the calculated collinear order, which may well not be the real one, and another order would have others.", "The remaining notes are on the crystal's structure and ground state.", "Without a U, r²SCAN can turn an insulating oxide or halide with moments into a metal.", "r²SCAN can give a metal moments that are too large, or that the real one lacks, and can choose the wrong order."], "structure": {"cell": {"a": 5.276, "b": 9.5, "c": 5.613, "beta": 106.07}, "sites": [["Na", "2a", 0, 0, 0], ["Na", "4h", 0, 0.1583, 0.5], ["Tc", "4g", 0, 0.3379, 0], ["O", "4i", 0.3111, 0, 0.7994], ["O", "8j", 0.2449, 0.1914, 0.197]], "relaxed_in": "r²SCAN", "starting_structure": "a calculated one from the Open Quantum Materials Database"}, "values": {"is_altermagnet": false, "largest_spin_moment_within_a_sphere_μB": 1.37}, "ground_state": {"method": "r²SCAN", "program": "dft", "energy_above_hull_meV_per_atom": 42, "magnetic_order": "antiferromagnetic"}, "notes_on_the_results": {"notes": ["In the calculated order, spins are parallel out to 3.08 Å, and opposed in all of the Tc–Tc pairs at 3.12 Å. The real crystal's pattern can be another.", "It isn't an altermagnet, since a translation takes one spin's atoms to the other's, which makes the two spins' bands the same at every k-point. None of the orders that were searched is one."]}}